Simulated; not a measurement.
{"formula": "Na4Sc3CrSe8", "space_group": "R-3m", "property": "magnetic ordering temperature, exchange couplings and magnons", "method": {"name": "r²SCAN fit to collinear orders' energies, with a classical Monte Carlo", "program": "The DFT code and UppASD 6.0.2", "known_error": "On insulators in our tests, it came within a quarter of the measured ordering temperature for 8 of 17, and was mostly too high."}, "notes": ["These values belong to the calculated collinear order, which may well not be the real one, and another order would have others.", "The couplings are from the energies of collinear orders, with the relaxed crystal held. 6 runs were made, in cells of up to 32 atoms. The k-meshes have 15 to 18 points.", "The model leaves out anisotropy, which can hold a collinear order against a small gain.", "The Curie–Weiss temperature is much rougher than an ordering temperature, and can have the wrong sign where couplings compete.", "A coupling's neighbours are the number of such pairs that an atom of its first site has, on average.", "With the same couplings, quantum spins S would have mean-field and Curie–Weiss temperatures (S + 1)/S times as large as these classical ones.", "For Cr, Mn, Fe and Ni, r²SCAN's couplings are about 1.2 to 2.2 times too strong (judging by Alaei et al., arXiv:2504.15764). Classical spins order too low, which partly hides that in the temperature.", "The remaining notes are on the crystal's structure and ground state.", "r²SCAN can choose the wrong magnetic order, or give one to a crystal that really has none."], "caution": "Some of these results are doubtful; see the notes after them.", "values": {"neel_temperature_K": null, "mean_field_temperature_K": null, "curie_weiss_temperature_K": -31, "model_keeps_the_order": false, "magnon_bandwidth_meV": null, "mean_spins_with_what_they_induce_μB": {"Cr": 3.0}, "chief_couplings": [{"pair": "Cr–Cr", "distance_Å": 7.77, "neighbours": 6, "spins": "67% opposed", "J_meV": -1.15}, {"pair": "Cr–Cr", "distance_Å": 8.2, "neighbours": 6, "spins": "67% opposed", "J_meV": -0.2}]}, "structure": {"cell": {"a": 7.767, "c": 20.613}, "sites": [["Na", "3a", 0, 0, 0], ["Na", "9e", 0.5, 0, 0], ["Sc", "9d", 0.5, 0, 0.5], ["Cr", "3b", 0, 0, 0.5], ["Se", "6c", 0, 0, 0.2402], ["Se", "18h", 0.161, 0.839, 0.5715]], "relaxed_in": "r²SCAN", "starting_structure": "a calculated one from the Alexandria database"}, "ground_state": {"method": "r²SCAN", "program": "dft", "energy_above_hull_meV_per_atom": 17, "magnetic_order": "antiferromagnetic"}, "notes_on_the_results": {"notes": ["They are fitted to E = −Σ J e·e over pairs of unit vectors, so a positive J favours parallel spins. There are 2 couplings, out to 8.2 Å, which take in those of longer bonds. The fit misses the energies by 0.01 meV per spin, where those energies span 5.4 meV per spin.", "All of one atom's couplings add up to: Cr +2.69 meV. In such a sum each counts as positive where it favours this order. In the model, parallel spins lie 5.4 meV per spin above this order, with the structure held.", "Cooled in UppASD, the model ends in a spiral or canted state, 0.39 meV per spin below this order. That gain is 22.6% of the cooled state's energy. In that state the Cr–Cr pairs at 7.77 Å that are parallel in this order have a mean cosine of −0.50, and the Cr–Cr pairs at 7.77 Å that are opposed in this order have a mean cosine of −0.50.", "In a classical Monte Carlo (UppASD) the cooled state orders at 4.5 K, against 13 K in mean field. Since that state isn't the collinear order that was calculated, neither of its temperatures is given as a value. Many other orders have almost the same energy, and the order in which the simulated sample began may only be frozen in, so the Monte Carlo's figure is an upper bound.", "The remaining notes are on the crystal's structure and ground state.", "Without a U, the gap in r²SCAN of a compound with moments on an open d shell can be several times too narrow."]}, "run_times": {"this_property": ["r²SCAN single point, 4 runs (32 atoms, spin-polarised): from 9 s to 24 s (both of those: 18 k-points) on 16 vCPUs, summing to 54 s.", "r²SCAN single point, 2 runs (32 atoms, 16 k-points, spin-polarised): 12 to 17 s each on 4 vCPUs (AMD EPYC).", "UppASD, classical Heisenberg Monte Carlo temperature scan with the model's ground state (2 spins and 12 couplings per cell, supercells of some thousands of spins): 38 s on 16 vCPUs (AMD EPYC).", "Together these used 26 vCPU-minutes."]}}